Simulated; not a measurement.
{"formula": "KMnF3", "space_group": "Pm-3m", "property": "the elastic constants, and the bulk, shear and Young's moduli", "method": {"name": "small strains, starting from the crystal as relaxed in SCAN", "program": "VASP 6.6.1", "run_in": "SCAN", "as_run": ["VASP strained the relaxed crystal, in SCAN."], "in_general": "The cell is strained slightly along each independent direction, its atoms are relaxed, and the elastic constants are read from the stresses, in the ground state's own method and magnetic order. The moduli are Hill's means for a dense polycrystal at 0 K. They say how a perfect crystal gives at first, and nothing of when it yields or breaks. Our DFT code, VASP or ABINIT gives the forces and stresses, and our own scripts fit the constants to them. Outside our DFT code they also relax the atoms, and they correct VASP's stress for its cutoff."}, "notes": ["VASP strained the relaxed crystal, in SCAN."], "values": {"bulk_modulus_in_GPa": 73, "shear_modulus_in_GPa": 30, "Young's_modulus_in_GPa": 80}, "structure": {"cell": {"a": 4.169}, "sites": [["K", "1a", 0, 0, 0], ["Mn", "1b", 0.5, 0.5, 0.5], ["F", "3c", 0, 0.5, 0.5]], "relaxed_in": "SCAN", "starting_structure": "a measured one from the Crystallography Open Database"}, "notes_on_the_results": {"notes": ["Elastic constants in GPa (atoms relaxed under strains of about 1%): C₁₁ = 132, C₁₂ = 43.5, C₄₄ = 23.3.", "A polycrystal, by Hill's mean: bulk modulus 72.9 GPa, shear modulus 30.2 GPa, Young's modulus 79.6 GPa, Poisson's ratio 0.32."]}, "run_times": {"this_calculation": ["The learned potential PET-OMat, finite-difference Hessian to precondition DFT's relaxation, 3 runs (10 atoms): 1 s each on 4 vCPUs (AMD EPYC), summing to 3 s.", "VASP, SCAN relaxation in a fixed cell for the elastic constants, 3 runs (10 atoms, 5×5×5 k-mesh, spin-polarised, 1 step): 5.0 to 6.5 min each on 16 vCPUs, summing to 17 min.", "Together these used 4.4 vCPU-hours."]}}